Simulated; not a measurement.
{"series": "The ions of PtO(OH)ₙ, in the gas", "what_changes": "the number of OH ligands, n", "about": "These values are gathered from the members' own records, and the series may have further members that aren't given here. A pair of members is compared in the methods that have both. The methods disagree on it if two put it in opposite orders, each by more than any stated margin, and it's otherwise too close to tell if one is within that margin. Signs are counted likewise. A percentage is null where the mean size is within the margin. Agreement between methods doesn't show that they're right.", "quantities": [{"quantity": "the vertical ionisation energy, in eV", "methods_and_checks": ["Single points in PySCF, in a triple-zeta basis with diffuse functions (quadruple zeta for CCSD(T)), on ωB97X-D3(BJ) structures, with a shared spin–orbit shift and, unless the value is vertical, zero-point energy. A member may never have been made. The check that follows covers only the members that are marked as within it. On 24 measured vertical ionisation energies of transition metals' compounds (d⁰ and d¹⁰ halides and oxides, metallocenes and two carbonyls), ωB97M-V is off by a mean of 0.22 eV (2.3%), which passes the limit of 5% that was set beforehand, as do its trends."], "members": [{"member": "PtO", "ωB97M-V": 9.63, "PBE0-D3(BJ)": 9.79, "r²SCAN-D4": 10.06, "B2GP-PLYP-D3(BJ)": 10.11, "CCSD(T)": 9.93}, {"member": "PtO(OH)", "note": "In ωB97M-V, PtO(OH)⁺ at the neutral's structure is a mixture of spins (⟨S²⟩ is 2.28, against 2.00 for a pure triplet), and no energy is corrected for that. In the reference determinant of CCSD(T), PtO(OH) is a mixture of spins (⟨S²⟩ is 0.99, against 0.75 for a pure doublet), which makes CCSD(T) and B2GP-PLYP-D3(BJ) less sure.", "ωB97M-V": 10.32, "PBE0-D3(BJ)": 10.27, "r²SCAN-D4": 10.32, "B2GP-PLYP-D3(BJ)": 10.72, "CCSD(T)": 10.54}, {"member": "PtO(OH)2", "ωB97M-V": 9.64, "PBE0-D3(BJ)": 9.41, "r²SCAN-D4": 9.15, "B2GP-PLYP-D3(BJ)": 9.79, "CCSD(T)": 9.58}], "agreement": {"margin": 0.05, "all methods": {"on_each_member's_sign": {"agree": 3, "disagree": 0}, "on_each_pair's_order": {"agree": 2, "disagree": 0, "too_close_to_tell": 1}}, "PBE0-D3(BJ) against ωB97M-V": {"on_each_member's_sign": {"agree": 3, "disagree": 0}, "on_each_pair's_order": {"agree": 2, "disagree": 0, "too_close_to_tell": 1}, "mean_difference": -0.04, "mean_absolute_difference_as_percent_of_the_mean_size": 1.5, "mean_absolute_difference_in_changes_between_members_as_percent_of_their_mean_size": 56.5}, "r²SCAN-D4 against ωB97M-V": {"on_each_member's_sign": {"agree": 3, "disagree": 0}, "on_each_pair's_order": {"agree": 2, "disagree": 0, "too_close_to_tell": 1}, "mean_difference": -0.02, "mean_absolute_difference_as_percent_of_the_mean_size": 3.1, "mean_absolute_difference_in_changes_between_members_as_percent_of_their_mean_size": 133.3}, "B2GP-PLYP-D3(BJ) against ωB97M-V": {"on_each_member's_sign": {"agree": 3, "disagree": 0}, "on_each_pair's_order": {"agree": 2, "disagree": 0, "too_close_to_tell": 1}, "mean_difference": 0.343, "mean_absolute_difference_as_percent_of_the_mean_size": 3.5, "mean_absolute_difference_in_changes_between_members_as_percent_of_their_mean_size": 47.8}, "CCSD(T) against ωB97M-V": {"on_each_member's_sign": {"agree": 3, "disagree": 0}, "on_each_pair's_order": {"agree": 2, "disagree": 0, "too_close_to_tell": 1}, "mean_difference": 0.153, "mean_absolute_difference_as_percent_of_the_mean_size": 2.0, "mean_absolute_difference_in_changes_between_members_as_percent_of_their_mean_size": 52.2}}}, {"quantity": "the adiabatic ionisation energy, in eV", "methods_and_checks": ["Single points in PySCF, in a triple-zeta basis with diffuse functions (quadruple zeta for CCSD(T)), on ωB97X-D3(BJ) structures, with a shared spin–orbit shift and, unless the value is vertical, zero-point energy. A member may never have been made. Each ion has the lowest form that any start reached. Other isomers weren't searched for, and may lie lower. The check that follows covers only the members that are marked as within it. On 23 measured adiabatic ionisation energies of transition metals' compounds (small oxides, carbonyls, Cp compounds and three monofluorides), ωB97M-V is off by a mean of 0.22 eV (2.9%), which passes the limit of 5% that was set beforehand, as do its trends."], "members": [{"member": "PtO", "note": "It's within the check. ωB97M-V's adiabatic ionisation energy is 0.37 eV (4%) below the measured value that our check had for this molecule. CCSD(T) is within 0.07 eV of it.", "ωB97M-V": 9.63, "PBE0-D3(BJ)": 9.79, "r²SCAN-D4": 10.06, "B2GP-PLYP-D3(BJ)": 10.12, "CCSD(T)": 9.93}, {"member": "PtO(OH)", "note": "ωB97M-V is 0.46 eV from CCSD(T) for this value, so the main value is unsure. The double hybrid lies 0.67 eV outside the other functionals' range for this value. Either side may be wrong, as where one determinant describes a species badly. Its own record has more doubts.", "ωB97M-V": 9.95, "PBE0-D3(BJ)": 9.89, "r²SCAN-D4": 9.72, "B2GP-PLYP-D3(BJ)": 9.05, "CCSD(T)": 9.49}, {"member": "PtO(OH)2", "ωB97M-V": 9.46, "PBE0-D3(BJ)": 9.24, "r²SCAN-D4": 9.03, "B2GP-PLYP-D3(BJ)": 9.66, "CCSD(T)": 9.48}], "agreement": {"margin": 0.05, "all methods": {"on_each_member's_sign": {"agree": 3, "disagree": 0}, "on_each_pair's_order": {"agree": 1, "disagree": 2}}, "PBE0-D3(BJ) against ωB97M-V": {"on_each_member's_sign": {"agree": 3, "disagree": 0}, "on_each_pair's_order": {"agree": 3, "disagree": 0}, "mean_difference": -0.04, "mean_absolute_difference_as_percent_of_the_mean_size": 1.5, "mean_absolute_difference_in_changes_between_members_as_percent_of_their_mean_size": 77.6}, "r²SCAN-D4 against ωB97M-V": {"on_each_member's_sign": {"agree": 3, "disagree": 0}, "on_each_pair's_order": {"agree": 2, "disagree": 1}, "mean_difference": -0.0767, "mean_absolute_difference_as_percent_of_the_mean_size": 3.8, "mean_absolute_difference_in_changes_between_members_as_percent_of_their_mean_size": 175.5}, "B2GP-PLYP-D3(BJ) against ωB97M-V": {"on_each_member's_sign": {"agree": 3, "disagree": 0}, "on_each_pair's_order": {"agree": 1, "disagree": 2}, "mean_difference": -0.07, "mean_absolute_difference_as_percent_of_the_mean_size": 5.5, "mean_absolute_difference_in_changes_between_members_as_percent_of_their_mean_size": 283.7}, "CCSD(T) against ωB97M-V": {"on_each_member's_sign": {"agree": 3, "disagree": 0}, "on_each_pair's_order": {"agree": 1, "disagree": 1, "too_close_to_tell": 1}, "mean_difference": -0.0467, "mean_absolute_difference_as_percent_of_the_mean_size": 2.7, "mean_absolute_difference_in_changes_between_members_as_percent_of_their_mean_size": 155.1}}}, {"quantity": "the adiabatic electron affinity, in eV", "methods_and_checks": ["Single points in PySCF, in a triple-zeta basis with diffuse functions (quadruple zeta for CCSD(T)), on ωB97X-D3(BJ) structures, with a shared spin–orbit shift and, unless the value is vertical, zero-point energy. A member may never have been made. Each ion has the lowest form that any start reached. Other isomers weren't searched for, and may lie lower. The check that follows covers only the members that are marked as within it. On 36 measured adiabatic electron affinities of transition metals' compounds (mostly oxides and carbonyls, with only two halides), ωB97M-V is off by a mean of 0.20 eV (9.8%), which passes the limit of 12% that was set beforehand, as do its trends."], "members": [{"member": "PtO", "note": "The spin–orbit shift, which is only rough for a transition metal's ions, is 0.24 eV for this value.", "ωB97M-V": 2.1, "PBE0-D3(BJ)": 2.08, "r²SCAN-D4": 2.08, "B2GP-PLYP-D3(BJ)": 2.04, "CCSD(T)": 2.2}, {"member": "PtO(OH)", "note": "In the reference determinant of CCSD(T), PtO(OH) is a mixture of spins (⟨S²⟩ is 0.99, against 0.75 for a pure doublet), which makes CCSD(T) and B2GP-PLYP-D3(BJ) less sure.", "ωB97M-V": 2.88, "PBE0-D3(BJ)": 2.79, "r²SCAN-D4": 2.68, "B2GP-PLYP-D3(BJ)": 2.98, "CCSD(T)": 2.79}, {"member": "PtO(OH)2", "ωB97M-V": 2.79, "PBE0-D3(BJ)": 2.65, "r²SCAN-D4": 2.59, "B2GP-PLYP-D3(BJ)": 2.33, "CCSD(T)": 2.68}], "agreement": {"margin": 0.05, "all methods": {"on_each_member's_sign": {"agree": 3, "disagree": 0}, "on_each_pair's_order": {"agree": 3, "disagree": 0}}, "PBE0-D3(BJ) against ωB97M-V": {"on_each_member's_sign": {"agree": 3, "disagree": 0}, "on_each_pair's_order": {"agree": 3, "disagree": 0}, "mean_difference": -0.0833, "mean_absolute_difference_as_percent_of_the_mean_size": 3.2, "mean_absolute_difference_in_changes_between_members_as_percent_of_their_mean_size": 15.4}, "r²SCAN-D4 against ωB97M-V": {"on_each_member's_sign": {"agree": 3, "disagree": 0}, "on_each_pair's_order": {"agree": 3, "disagree": 0}, "mean_difference": -0.14, "mean_absolute_difference_as_percent_of_the_mean_size": 5.4, "mean_absolute_difference_in_changes_between_members_as_percent_of_their_mean_size": 23.1}, "B2GP-PLYP-D3(BJ) against ωB97M-V": {"on_each_member's_sign": {"agree": 3, "disagree": 0}, "on_each_pair's_order": {"agree": 3, "disagree": 0}, "mean_difference": -0.14, "mean_absolute_difference_as_percent_of_the_mean_size": 8.0, "mean_absolute_difference_in_changes_between_members_as_percent_of_their_mean_size": 71.8}, "CCSD(T) against ωB97M-V": {"on_each_member's_sign": {"agree": 3, "disagree": 0}, "on_each_pair's_order": {"agree": 3, "disagree": 0}, "mean_difference": -0.0333, "mean_absolute_difference_as_percent_of_the_mean_size": 3.9, "mean_absolute_difference_in_changes_between_members_as_percent_of_their_mean_size": 26.9}}}, {"quantity": "the peak of the total cross section for ionisation by electrons, in Å²", "methods_and_checks": ["The binary-encounter-Bethe (BEB) model, on PySCF's Hartree–Fock orbitals with its threshold moved to DFT's ionisation energy, or on G₀W₀'s levels from ωB97X-D3(BJ). Both have core potentials beyond Ne. On 1 measured peak cross section of a transition metal's compound, BEB on Hartree–Fock's levels is off by 0.30 Å² (2.0%), but that is too few to judge."], "members": [{"member": "PtO", "BEB on Hartree–Fock's levels": 7.17, "BEB on G₀W₀'s levels": 8.34}, {"member": "PtO(OH)", "note": "In the reference determinant of CCSD(T), PtO(OH) is a mixture of spins (⟨S²⟩ is 0.99, against 0.75 for a pure doublet), which makes CCSD(T) and B2GP-PLYP-D3(BJ) less sure.", "BEB on Hartree–Fock's levels": 8.07, "BEB on G₀W₀'s levels": 9.43}, {"member": "PtO(OH)2", "BEB on Hartree–Fock's levels": 9.54, "BEB on G₀W₀'s levels": 11.5}], "agreement": {"BEB on G₀W₀'s levels against BEB on Hartree–Fock's levels": {"on_each_member's_sign": {"agree": 3, "disagree": 0}, "on_each_pair's_order": {"agree": 3, "disagree": 0}, "mean_difference": 1.5, "mean_absolute_difference_as_percent_of_the_mean_size": 18.1, "mean_absolute_difference_in_changes_between_members_as_percent_of_their_mean_size": 33.3}}}, {"quantity": "the mean static electronic polarisability, in Å³", "methods_and_checks": ["ωB97M-V without its VV10 term, in PySCF, with all electrons in x2c-TZVPPall and diffuse functions. The polarisability is the electronic part alone, from the dipole in small static fields. The check that follows covers only the members that are marked as within it. On 16 measured polarisabilities (of hydrides, halides, three metallocenes and OsO4), ωB97M-V is off by a mean of 0.31 Å³ (3.6%), which passes the limit of 6% that was set beforehand, as do its trends."], "members": [{"member": "PtO", "ωB97M-V": 6.37}, {"member": "PtO(OH)", "note": "In the reference determinant of CCSD(T), PtO(OH) is a mixture of spins (⟨S²⟩ is 0.99, against 0.75 for a pure doublet), which makes CCSD(T) and B2GP-PLYP-D3(BJ) less sure.", "ωB97M-V": 6.73}, {"member": "PtO(OH)2", "ωB97M-V": 7.39}]}]}